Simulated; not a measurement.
{"formula": "Li2Nb(PO4)2", "space_group": "Pnnm", "property": "band gap", "method": {"name": "HSE06, without phonons or spin–orbit coupling", "program": "dft", "known_error": "In our one test on a magnet of a 4d or 5d metal HSE06's gap was about 2 eV wider than the measured one, and in 44 magnetic insulators of 3d metals it missed by 0.7 eV on average."}, "notes": ["Whether the gap is direct is judged in the zone of the magnetic cell, which is twice as large as the crystal's primitive cell and folds its bands.", "An atomic sphere holds only a third to three quarters of a 4d or 5d ion's spin.", "The remaining notes are on the crystal's structure and ground state.", "r²SCAN can choose the wrong magnetic order, or give one to a crystal that really has none."], "values": {"band_gap_eV": 2.21, "gap_type": "indirect", "least_direct_gap_eV": 2.26, "sizes_of_the_largest_moments_within_atomic_spheres_μB": {"Nb": 0.49}}, "structure": {"cell": {"a": 7.88, "b": 7.99, "c": 5.209}, "sites": [["Li", "4g", 0.076, 0.3597, 0], ["Nb", "2a", 0, 0, 0], ["P", "4g", 0.296, 0.6965, 0], ["O", "4g", 0.1551, 0.5716, 0], ["O", "4g", 0.2213, 0.8782, 0], ["O", "8h", 0.0917, 0.1802, 0.2579]], "relaxed_in": "r²SCAN", "starting_structure": "a calculated one from the Alexandria database"}, "ground_state": {"method": "r²SCAN", "program": "dft", "energy_above_hull_meV_per_atom": 46, "band_gap_eV": 0.84, "magnetic_order": "antiferromagnetic"}, "run_times": {"this_property": ["HSE06 single point with band energies (52 atoms, 18 k-points, bands at 7 k-points, spin-polarised): 2.9 min on 32 vCPUs (Intel Xeon)."]}}